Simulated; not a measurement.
{"formula": "NaPuGe2Br8", "space_group": "P2/m", "property": "effective masses", "method": {"name": "r²SCAN+rVV10 without spin–orbit coupling or phonons, as the bare bands' conductivity masses, averaged over each edge's carriers at 300 K", "program": "Our DFT code and BoltzTraP2 26.3.1"}, "notes": ["A carrier's mass is the harmonic mean over directions.", "The distance to the next band is the least at one k-point, among the states within 0.1 eV of the edge.", "A density-of-states mass is that of one band with both spins which would hold as many carriers.", "The moments are held in their order, which a real crystal may have lost at 300 K. Another order, even of nearly the same energy, can halve or double a heavy mass.", "Values are capped at 50 mₑ. A heavier mass is only rough, and the interpolation's noise can make it far too light.", "In reality an actinide's 5f bands are much changed by spin–orbit coupling and by correlation, which are left out, so the figures for any edge that is made of them are only a rough guide.", "Coordinates of k are in the reciprocal axes of the conventional cell.", "The remaining notes are on the crystal's structure and ground state.", "A partly filled 5f shell has several states in r²SCAN, and a calculation can end in one that is up to 0.1 eV per atom above the lowest, with another gap and another ranking of the magnetic orders.", "r²SCAN puts the filled 5f levels of plutonium too high and the empty ones too low, so the real gap may be much wider than r²SCAN's, as it was by 1.5 to 2 eV in our tests of three dioxides.", "With spin–orbit coupling a gap in r²SCAN+rVV10 is usually too narrow, so it needn't be nearer the real one than the gap without.", "r²SCAN+rVV10 can choose the wrong magnetic order, or give one to a crystal that really has none."], "caution": "Some of these results are doubtful; see the notes after them.", "structure": {"cell": {"a": 6.486, "b": 8.265, "c": 6.914, "beta": 90.59}, "sites": [["Na", "1a", 0, 0, 0], ["Pu", "1b", 0, 0.5, 0], ["Ge", "2l", 0.5, 0.2362, 0.5], ["Br", "2m", 0.2626, 0, 0.6443], ["Br", "2n", 0.246, 0.5, 0.6584], ["Br", "4o", 0.2579, 0.2505, 0.161]], "relaxed_in": "r²SCAN+rVV10", "starting_structure": "a calculated one from the Alexandria database"}, "values": {"electron_mass_mₑ": 20, "electron_masses_by_direction_mₑ": {"along b": 6.9, "at 17° from [10−1]": "over 50", "at 14° from [101]": "over 50"}, "electron_density_of_states_mass_mₑ": 11, "effective_density_of_conduction_states_at_300_K_per_cm3": 9.2e+20, "conduction_bottom_at": "zone-boundary point k = (0, 0.5, 0.5)", "distance_to_the_next_conduction_band_of_its_spin_eV": 0.02, "distance_to_the_conduction_bottom_of_the_other_spin_eV": 1.29, "hole_mass_mₑ": "over 50", "hole_masses_by_direction_mₑ": {"along [101]": "over 50", "at 5° from [10−1]": "over 50", "along b": "over 50"}, "hole_density_of_states_mass_mₑ": 18, "effective_density_of_valence_states_at_300_K_per_cm3": 1.9e+21, "valence_top_at": "zone-boundary point k = (0, 0, 0.5)", "distance_to_the_next_valence_band_of_its_spin_eV": 0.03, "distance_to_the_valence_top_of_the_other_spin_eV": 0.63}, "ground_state": {"method": "r²SCAN+rVV10", "program": "our DFT code", "energy_above_hull_meV_per_atom": 46, "magnetic_order": "ferromagnetic", "kind_of_order_is_decided_in_this_method": false}, "repeats": [{"of": "a calculation of effective masses", "report": ["Carrier masses, on the structure that our DFT code relaxed, by BoltzTraP2 on VASP's bands in r²SCAN+rVV10 without spin–orbit coupling, whose gap is 1.06 eV. They are averaged over the carriers in all of a band edge's valleys at 300 K, with one relaxation time. Below, k is in the reciprocal axes of the conventional cell. The figures below are only a guide, and don't count as a repeat, whether they agree or not.", "Electrons, whose edge lies at the zone-boundary point k = (0, 0.5, 0.5): 7.08 mₑ along b, 200 at 17° from [10−1] and 410 at 13° from [101], with a harmonic mean of 20.2. Their density-of-states mass, that of one band with both spins which would hold as many carriers as all their valleys do, is 11.1 mₑ. At the edge's own wavevector, the next band of its spin lies 0.16 eV higher. Among the states within 0.1 eV of the edge, that vertical distance falls to about 0.03 eV. The other spin's edge lies about 1.14 eV higher.", "Holes, whose edge lies at the zone-boundary point k = (0, 0, 0.5): 150 mₑ at 22° from the normal to the bc plane, 440 at 21° from [10−1] and 1900 along b, with a harmonic mean of 320. Their band comes within 0.02 eV of that edge at the zone-boundary point k = (0, 0.5, 0.5), where the gap counts as direct. Their density-of-states mass, that of one band with both spins which would hold as many carriers as all their valleys do, is 20.0 mₑ. At the edge's own wavevector, the next band of its spin lies 0.10 eV lower. Among the states within 0.1 eV of the edge, that vertical distance falls to about 0.03 eV. The other spin's edge lies about 0.77 eV lower.", "A mass over 50 mₑ is only rough, and the interpolation's noise can make it far too light.", "The interpolation failed this tool's checks on a uniform k-mesh of 144 points, so these masses are from one of 1,092, with any finer points near the band edges.", "Each run chooses its own uniform k-mesh, which here has 1,092 points, so part of any difference from another run may be the mesh's.", "In reality an actinide's 5f bands are much changed by spin–orbit coupling and by correlation, which are left out, so the figures for any edge that is made of them are only a rough guide.", "VASP's mean masses are 20.2 mₑ for electrons and over 50 for holes. These masses aren't settled, since they fail this tool's usual checks: the holes' interpolated slopes are too far from the calculated ones."], "run_times": {"this_calculation": ["BoltzTraP2, band interpolation and Boltzmann transport, 2 runs (12 atoms, 6 bands): 5 s (222 irreducible k-points) and 8 s (867 irreducible k-points) on 4 vCPUs (AMD EPYC).", "BoltzTraP2, band interpolation and Boltzmann transport (12 atoms, 6 bands, 2,619 irreducible k-points): 37 s on 32 vCPUs (AMD EPYC)."]}}], "notes_on_the_results": {"notes": ["Electrons, whose edge lies at the zone-boundary point k = (0, 0.5, 0.5): 6.91 mₑ along b, 170 at 17° from [10−1] and 360 at 14° from [101], with a harmonic mean of 19.6. Their density-of-states mass, that of one band with both spins which would hold as many carriers as all their valleys do, is 11.0 mₑ. At the edge's own wavevector, the next band of its spin lies 0.16 eV higher. Among the states within 0.1 eV of the edge, that vertical distance falls to about 0.02 eV. The other spin's edge lies about 1.29 eV higher.", "The valence band comes within 0.02 eV of its top at the zone-boundary point k = (0, 0.5, 0.5) too.", "Holes, whose edge lies at the zone-boundary point k = (0, 0, 0.5): 94 mₑ along [101], 200 at 5° from [10−1] and 1000 along b, with a harmonic mean of 180. Their band comes within 0.02 eV of that edge at the zone-boundary point k = (0, 0.5, 0.5), where the gap counts as direct. Their density-of-states mass, that of one band with both spins which would hold as many carriers as all their valleys do, is 17.8 mₑ. At the edge's own wavevector, the next band of its spin lies 0.11 eV lower. Among the states within 0.1 eV of the edge, that vertical distance falls to about 0.03 eV. The other spin's edge lies about 0.63 eV lower.", "HSE06 puts the valence top at zone-boundary point k = (0.5, 0.5, 0), so the holes' masses may differ from these.", "The gap of these bands, 1.06 eV, is well under HSE06's, 2.72, so their edges may be other states than the real ones, or have other shapes.", "The remaining notes are on the crystal's structure and ground state.", "The ground state's moments on plutonium are the spins alone, without the orbital moments that spin–orbit coupling brings. The real moments on plutonium, and their order, may be quite different, or they may vanish.", "The magnetic order is undecided, since the lowest states are too close to rank with confidence."], "on_the_method": {"known_error": "We have no test on magnets or on bands as narrow as its electrons' and holes', whose masses depend strongly on the functional, and whose real carriers often hop as small polarons."}}, "run_times": {"this_property": ["Our DFT code, r²SCAN+rVV10 single point with band energies, 6 runs (12 atoms, 120 k-points, spin-polarised): from 74 s (bands at 52 k-points) to 2.9 min (bands at 320 k-points) on 16 vCPUs (Intel Xeon), summing to 10 min.", "BoltzTraP2, band interpolation and Boltzmann transport (12 atoms, 6 bands, 325 irreducible k-points): 5 s on 4 vCPUs (Intel Xeon).", "Together these used 2.7 vCPU-hours."]}}